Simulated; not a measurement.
{"formula": "TiVBr6", "space_group": "P-31m", "property": "effective masses", "method": {"name": "r²SCAN+U+rVV10 without spin–orbit coupling or phonons, as the bare bands' conductivity masses, averaged over each edge's carriers at 300 K", "program": "The DFT code and BoltzTraP2 26.3.1"}, "notes": ["A carrier's mass is the harmonic mean over directions.", "The distance to the next band is the least at one k-point, among the states within 0.1 eV of the edge.", "The masses are averaged over magnetic domains.", "The moments are held in their order, which a real crystal may have lost at 300 K. Another order, even of nearly the same energy, can halve or double a heavy mass.", "These masses can depend strongly on the U, and with the same U two codes differed by a quarter in one of our tests. Real carriers in such a crystal may hop as small polarons, which are left out.", "The remaining notes are on the crystal's structure and ground state.", "In our tests on five chlorides and bromides, the gap in r²SCAN with a U was up to 1.5 eV too narrow.", "r²SCAN+U+rVV10 can choose the wrong magnetic order, or give one to a crystal that really has none."], "caution": "Some of these results are doubtful; see the notes after them.", "values": {"electron_mass_mₑ": 2.1, "electron_masses_by_direction_mₑ": {"in the ab plane": 31, "along c": 0.73}, "electron_density_of_states_mass_mₑ": 6.5, "effective_density_of_conduction_states_at_300_K_per_cm3": 4.1e+20, "distance_to_the_next_conduction_band_of_its_spin_eV": 0.21, "hole_mass_mₑ": 6.9, "hole_masses_by_direction_mₑ": {"in the ab plane": 21, "along c": 3.0}, "hole_density_of_states_mass_mₑ": 12, "effective_density_of_valence_states_at_300_K_per_cm3": 1e+21, "distance_to_the_next_valence_band_of_its_spin_eV": 0.0}, "structure": {"cell": {"a": 6.516, "c": 6.189}, "sites": [["Ti", "1a", 0, 0, 0], ["V", "1b", 0, 0, 0.5], ["Br", "6k", 0.3127, 0, 0.2418]], "relaxed_in": "r²SCAN+U+rVV10 (U = 1.4 eV on Ti and 1 eV on V)", "starting_structure": "a calculated one from the Open Quantum Materials Database"}, "ground_state": {"method": "r²SCAN+U+rVV10", "program": "dft", "energy_above_hull_meV_per_atom": 20, "magnetic_order": "antiferromagnetic"}, "notes_on_the_results": {"notes": ["The magnetic cell is twice as large as the crystal's primitive cell. That folds the bands, so the next band can be the same one, brought from another wavevector."], "on_the_method": {"known_error": "We have no test on magnets or on bands as narrow as its holes', whose masses depend strongly on the functional and the U, and whose real carriers often hop as small polarons."}}, "run_times": {"this_property": ["r²SCAN+U+rVV10 single point with band energies, 6 runs (16 atoms, 96 k-points, spin-polarised): from 15 s (bands at 1 k-point) to 76 s (bands at 264 k-points) on 16 vCPUs, summing to 3.6 min.", "BoltzTraP2, band interpolation and Boltzmann transport (16 atoms, 18 bands, 534 irreducible k-points): 6 s on 4 vCPUs (AMD EPYC).", "Together these used 58 vCPU-minutes."]}}